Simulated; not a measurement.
{"formula": "Co3Ni3Pt", "space_group": "P6_3/m", "property": "electric field gradients and quadrupole couplings", "method": {"name": "r²SCAN", "program": "our DFT code", "known_error": "These runs use our DFT code's usual PAW data, as the ground state did."}, "notes": ["The gradients are for atoms at rest. Vzz is the tensor's principal value of largest size. A coupling is the size of eQVzz/h, for the isotope's tabulated quadrupole moment Q (Stone, IAEA, INDC(NDS)-0833, 2021).", "Spin–orbit coupling is left out, which can move the gradients at and beside Pt. In our tests it moved some heavy elements' by next to nothing, and Bi's in Bi₂Se₃ by over half.", "We haven't compared a gradient at Pt with measurement, so the known error doesn't cover it.", "The gradients are those of the magnetic state, whose order, uneven filling of the orbitals or slight distortion can give a site a gradient or an asymmetry that the structure's symmetry forbids. Where it makes a site's atoms differ, the largest is given. An NQR line leaves out the hyperfine field of that order, which would split it.", "The remaining notes are on the crystal's structure and ground state.", "r²SCAN puts the magnetic metals Cr, Fe and Co too low in energy beside many of their compounds, so one that has been made can seem unstable, most of all where that element is among its competing phases.", "r²SCAN can give a metal moments that are too large, or that the real one lacks, and can choose the wrong order."], "caution": "Some of these results are doubtful; see the notes after them.", "values": {"sites": {"Co": {"Vzz_1e21_V_per_m2": -1.9, "asymmetry": 0.51, "isotope": "59Co", "quadrupole_coupling_size_MHz": 19.3, "highest_NQR_line_MHz": 4.02}, "Ni": {"Vzz_1e21_V_per_m2": -1.36, "asymmetry": 0.24, "isotope": "61Ni", "quadrupole_coupling_size_MHz": 5.34, "highest_NQR_line_MHz": 2.7}, "Pt": {"Vzz_1e21_V_per_m2": -4.01, "asymmetry": 0.0, "Vzz_axis": "along c"}}}, "structure": {"cell": {"a": 6.704, "c": 4.114}, "sites": [["Co", "6h", 0.4708, 0.0921, 0.25], ["Ni", "6h", 0.0397, 0.8113, 0.25], ["Pt", "2c", "1/3", "2/3", 0.25]], "relaxed_in": "r²SCAN", "starting_structure": "a calculated one from the Alexandria database"}, "ground_state": {"method": "r²SCAN", "program": "our DFT code", "energy_above_hull_meV_per_atom": 44, "magnetic_order": "ferromagnetic"}, "notes_on_the_results": {"notes": ["By Löwdin's projections in our DFT code, Pt's d orbitals hold 9.04 electrons, and dxy + dx²−y² − (dxz + dyz)/2 − dz² is 0.00, with z along the axis of Vzz. These counts move charge from anions to cations, so they compare only between sites with like neighbours, and to about 0.03 electron. A positive imbalance makes Vzz more positive, but uneven p orbitals, which aren't counted, often outweigh it.", "The gradient at Pt is what is left of large parts that cancel.", "The gradient at Ni is less sure than the known error says. In our repeats of gradients over 0.3 × 10²¹ V/m² that passed our other checks, our DFT code's and VASP's sizes differed by over a quarter at 17 of 48 sites of Ni, against 4% of the sites of most other elements.", "At Co and Ni, a coarser mesh of k-points may change the gradient by up to a quarter, or by 0.04 × 10²¹ V/m² where it is small."]}, "run_times": {"this_property": ["Our DFT code, r²SCAN single point with electric field gradients (14 atoms, 1,600 k-points, spin-polarised): 71 s on 16 vCPUs (Intel Xeon).", "Our DFT code, r²SCAN single point with electric field gradients on a coarser k-mesh as a check (14 atoms, 768 k-points, spin-polarised): 99 s on 16 vCPUs (Intel Xeon).", "Our DFT code, r²SCAN single point (14 atoms, 768 k-points, spin-polarised): 62 s on 16 vCPUs (AMD EPYC).", "Together these used 62 vCPU-minutes."]}}